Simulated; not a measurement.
{"fragment": "OH", "formula": "HO", "face": "TiN(100)", "about": "Part of a network of reactions for the thermal atomic layer deposition of TiN on itself. The slab was cut from the crystal at rev-vdW-DF2's lattice (a = 4.230 Å), and is 6.4 Å thick, with its lowest 50% of atoms held and N and Ti outermost. In rev-vdW-DF2 it had the lowest surface energy of 6 endings with the film's own formula, of 6 low-index faces that aren't polar, each in its smallest cell. In rev-vdW-DF2's tests of this slab with Cl, CO and an adatom, a finer k-mesh than the energies' moved an energy of adsorption by up to 0.03 eV (1.4%), a wider cell (where the site was the same) by 0.010 eV (0.5%), and more held layers by 0.12 eV (6.2%), where the percentages are of those energies' mean size. Its low work function can bring the program's warning of density in the vacuum, but 7.5 Å more vacuum moved the energies of NH₃, NH₂ and Br by under 0.001 eV (0.1% of their binding). Vibrations are taken on a rigid slab, so by the reduced mass the stretch of a bond to one of its N, other than H's, can be a quarter or more too low.", "method": "Plane-wave PAW DFT. rev-vdW-DF2 made the structures and vibrations, from starts that learned potentials proposed, and r²SCAN+rVV10, optB88-vdW and RPBE are single points on those structures. optB88-vdW is close kin to rev-vdW-DF2, so their agreement shows little, and RPBE has no dispersion, so it binds large fragments too weakly. A star marks what is adsorbed. Each fragment is alone in its cell on a clean face, where a film that grows is crowded and rough. Energies are electronic, with no zero-point energy unless they say so. The slab is Ti48N48, with its lowest 48 atoms held, in a cell of 1.07 nm² by 22.5 Å, with a dipole correction. Its k-mesh is 2×2 shifted for structures and 3×3 for energies, which are extrapolated from a Gaussian smearing of 0.2 eV. Each energy had a search for lower electronic states. rev-vdW-DF2's also tested for a magnet, and the other methods have spin only where it found one. Free molecules and solids were relaxed in rev-vdW-DF2 too, in cells and meshes of their own, and each method has one cutoff for them and the slab. Atoms count as bonded within 1.22 times the sum of their covalent radii plus 0.1 Å, and hollows of different stacking aren't told apart. Wavenumbers are with the slab held still, so by the reduced mass the stretch of a bond to one of its atoms is too low, by up to about half where that atom is much the lighter.", "search": "The learned potential PET-MAD relaxed 32 starts, which were made by docking it at random sites. It then tried 16 changes to the lowest. Another learned potential relaxed 48 more starts. DFT relaxed 2 of the proposed structures.", "known_errors": ["Against 9 binding energies of H, O and small molecules on Ru, Rh and Ir, derived from measurements, the mean absolute error was 0.33 eV (29% of the mean size) in rev-vdW-DF2, 0.49 (43%) in r²SCAN+rVV10, 0.33 (29%) in optB88-vdW and 0.29 (25%) in RPBE. In rev-vdW-DF2, all of them were too strong. RPBE's error is mostly that of NH₃ and two alkanes, which it binds too weakly or not at all. In rev-vdW-DF2, 7 differences between them of over 0.2 eV (0.61 on average) were 25% off, and 100% had the right sign. So rev-vdW-DF2 missed our pass mark (0.2 eV and 25%, with differences under 50% off and 85% right in sign). Trends between faces are barely tested. No measured case had a halogen, a precursor or a large ligand, or was on Mo or a compound.", "A random 75 early fragments were searched again, about three times as hard and from another seed. In rev-vdW-DF2 that found a state over 0.1 eV lower (3% of a mean formation energy) in 6 of them, by at most 0.8 eV. The larger ones among them had had about 50 to 65 starts on PET-MAD, where later ones have 112."], "formation_energy_eV": {"reaction": "H2O(g) → OH* + 0.5 H2(g)", "rev-vdW-DF2": -0.93, "r²SCAN+rVV10": -1.12, "optB88-vdW": -1.06, "RPBE": -0.67, "range": "0.45 eV, 48% of their mean size (0.19 eV without RPBE)", "signs": "agree"}, "in_rev-vdW-DF2": {"bonded": "O to 1 Ti", "bonds_to_the_slab_Å": {"O1–Ti(s)": [1.87]}, "own_bonds_Å": {"O1–H2": 0.97}, "bader_charge_e": -0.6, "bader_charges_e": {"O1": -1.13, "H2": 0.54}, "work_function_eV": {"clean": 3.17, "with_it": 3.41}, "d_band_centre_of_the_bonded_atoms_when_clean_eV": 0.79, "largest_move_of_a_slab_atom_Å": 0.34, "wavenumbers_cm-1": "141 157 170 447 534 3736", "poses_and_their_eV_above_it_on_the_structures_mesh": [["O to 1 Ti", 0.0], ["O to 2 Ti", 0.53]], "structure_Å": "O1 0.00 0.00 2.06; H2 -0.78 -0.15 2.62; Ti(s) -0.03 0.00 0.19"}, "run_times": ["a search for a fragment's poses with the learned potential PET-MAD (98 atoms): 93 s on 16 vCPUs (AMD EPYC).", "relaxations with a learned potential, and not DFT (98 atoms): 4 s on one shared H100.", "rev-vdW-DF2 relaxation of a slab, 3 runs (96 to 98 atoms): 48 to 89 s each on 16 vCPUs (AMD EPYC, Intel Xeon).", "rev-vdW-DF2 single point on a slab, with a search for lower electronic states, 3 runs (96 to 98 atoms): 50 to 317 s each on 16 vCPUs (AMD EPYC, Intel Xeon).", "r²SCAN+rVV10 single point on a slab, with a search for lower electronic states, 2 runs (96 to 98 atoms): 131 to 550 s each on 16 vCPUs (AMD EPYC, Intel Xeon).", "optB88-vdW single point on a slab, with a search for lower electronic states, 2 runs (96 to 98 atoms): 50 to 105 s each on 16 vCPUs (AMD EPYC, Intel Xeon).", "RPBE single point on a slab, with a search for lower electronic states, 2 runs (96 to 98 atoms): 44 to 47 s each on 16 vCPUs (AMD EPYC, Intel Xeon).", "rev-vdW-DF2 force constants of an adsorbate by finite differences in the DFT code (98 atoms): 229 s on 16 vCPUs (AMD EPYC)."]}